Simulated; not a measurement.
{"formula": "Ba2SrBN3", "space_group": "P4/mmm", "property": "large polarons", "method": {"name": "r²SCAN, by Fröhlich's model and Feynman's solution of it, from the band masses, the Born charges and the vibrations at Γ", "program": "dft", "known_error": "In our tests on six simple semiconductors and halides, the electrons' coupling lay within 20% of the value that follows from measurements in five (listed by Devreese, arXiv:cond-mat/0004497) and was half of it in CuCl (whose measured phonon we took from memory), and holes, edges of d or f bands and compounds of Pb, Bi or Po weren't tested."}, "notes": ["The remaining notes are on the crystal's structure and ground state.", "The gap in r²SCAN is typically 20 to 30% too narrow, by our tests."], "structure": {"cell": {"a": 4.027, "c": 8.561}, "sites": [["Ba", "2g", 0, 0, 0.2906], ["Sr", "1c", 0.5, 0.5, 0], ["B", "1d", 0.5, 0.5, 0.5], ["N", "1a", 0, 0, 0], ["N", "2h", 0.5, 0.5, 0.342]], "relaxed_in": "r²SCAN", "starting_structure": "a calculated one, made by putting other elements into a structure from the Materials Project or the Crystallography Open Database and relaxing it with the learned potential PET-OMat"}, "values": {"electron_frohlich_coupling": null, "electron_polaron_binding_meV": null, "electron_polaron_mass_m_e": null, "hole_frohlich_coupling": null, "hole_polaron_binding_meV": null, "hole_polaron_mass_m_e": null, "mean_longitudinal_polar_phonon_meV": null}, "ground_state": {"method": "r²SCAN", "program": "dft", "energy_above_hull_meV_per_atom": 11, "magnetic_order": "none"}, "notes_on_the_results": {"notes": ["A vibration at Γ is imaginary, at 118i cm⁻¹, so the crystal would distort. That vibration's kinetic energy is 92% N. The model can't be solved with that vibration. ε∞, which doesn't depend on the vibrations, is 5.37."]}, "run_times": {"this_property": ["r²SCAN DFPT Γ-point phonons, permittivity and Born charges with their ground state (7 atoms, 192 k-points, further k-points of its own for the field's response): 16 s on 16 vCPUs (AMD EPYC).", "r²SCAN single point with band energies, 5 runs (7 atoms, 64 k-points): from 8 s (bands at 6 k-points) to 14 s (bands at 49 k-points) on 4 vCPUs (Intel Xeon), summing to 55 s.", "Together these used 7.9 vCPU-minutes."]}}